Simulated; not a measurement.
{"formula": "BiSnSbO6", "space_group": "P-31c", "property": "band gap under pressure", "method": {"name": "r²SCAN, from cells of slightly less and more volume with the shape and atoms relaxed, at 0 K", "program": "dft", "known_error": "In our tests of r²SCAN on nine mostly stiff crystals without moments, the gap's dE/d ln V was on average 1.0 eV from the measured one and its dE/dP 7 meV per GPa, though a soft crystal's error per GPa can be many times that."}, "notes": ["The slopes leave out spin–orbit coupling, which can change them.", "The remaining notes are on the crystal's structure and ground state.", "With spin–orbit coupling a gap in r²SCAN is usually too narrow, so it needn't be nearer the real one than the gap without."], "structure": {"cell": {"a": 5.359, "c": 9.925}, "sites": [["Bi", "2b", 0, 0, 0], ["Sn", "2c", "1/3", "2/3", 0.25], ["Sb", "2d", "2/3", "1/3", 0.25], ["O", "12i", 0.0104, 0.3699, 0.6395]], "relaxed_in": "r²SCAN", "starting_structure": "a calculated one from the Alexandria database"}, "values": {"gap_slope_with_pressure_meV_per_GPa": 12.3, "gap_slope_with_log_volume_eV": -1.7, "least_direct_gap_slope_with_log_volume_eV": -1.48, "hydrostatic_bulk_modulus_GPa": 138}, "ground_state": {"method": "r²SCAN", "program": "dft", "energy_above_hull_meV_per_atom": 29, "band_gap_eV": 2.77, "band_gap_with_spin_orbit_eV": 2.39, "magnetic_order": "none"}, "notes_on_the_results": {"notes": ["With 2% less and more volume (steps of 0.02 in ln V), and the shape and atoms relaxed, the pressure changes by +2.86 and −2.66 GPa, which is a bulk modulus of 138 GPa. Each 1% of volume changes a by 0.19% and c by 0.62%.", "The r²SCAN gap changes by +32 meV when squeezed and by −35 meV when stretched, so dE/d ln V is −1.70 eV and dE/dP is 12.3 meV per GPa.", "The least direct gap changes by +28 meV when squeezed and by −31 meV when stretched, so its dE/d ln V is −1.48 eV and its dE/dP is 10.8 meV per GPa.", "The remaining notes are on the crystal's structure and ground state.", "Without spin–orbit coupling, a wide gap in r²SCAN of an oxide of Bi is typically within about 10% of the measured edge of absorption."]}, "run_times": {"this_property": ["r²SCAN relaxation in a fixed cell, 5 runs (18 atoms, 196 k-points): from 8 s (1 step) to 18 s (4 steps) on 16 vCPUs (AMD EPYC), summing to 63 s.", "r²SCAN single point with band energies, 3 runs (18 atoms, 48 k-points, bands at 32 k-points): 12 to 13 s each on 4 vCPUs (AMD EPYC), summing to 37 s.", "Together these used 19 vCPU-minutes."]}}